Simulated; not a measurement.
{"material": "amorphous Ge₄₆In₆Se₄₈", "nominal_atomic_percent": {"Ge": 46.0, "In": 6.0, "Se": 48.0}, "how_its_cells_were_made": "A learned potential (a NEP) cooled 6 melts of about 100 atoms (starting temperature 1200 K) at 0.7 K/ps, under 0.3 GPa, and another, PET-MAD, annealed them. VASP, in r²SCAN+rVV10 without spin, then relaxed each glass's atoms and volume at 0 K. The melts were cooled under a load, which was chosen to bring six trial glasses near their measured densities. So fast a quench leaves more disorder than a real glass has, and the composition may really crystallise or unmix.", "cell": "Number 5 of 6. One cell's values scatter about the glass's.", "atoms_in_the_cell": {"Ge": 46, "In": 6, "Se": 48}, "structure": {"method": "A learned potential's quench, last relaxed in r²SCAN+rVV10 by our DFT code.", "cubic_cell_side_angstrom": 13.815, "positions_angstrom": {"Ge": [[4.66, 8.38, 11.38], [7.13, 7.48, 1.48], [7.67, 6.6, 9.66], [13.35, 10.11, 12.58], [5.97, 12.53, 7.84], [5.78, 7.22, 8.08], [3.45, 10.52, 12.11], [2.57, 12.88, 1.72], [8.43, 5.28, 6.79], [10.62, 3.79, 4.59], [8.79, 1.75, 7.43], [3.25, 3.08, 2.38], [10.16, 9.5, 9.68], [13.23, 7.34, 3.37], [12.65, 1.88, 12.25], [0.23, 12.03, 11.06], [0.64, 0.18, 12.61], [3.91, 1.02, 10.13], [2.5, 7.72, 8.15], [7.87, 3.58, 12.89], [1.16, 4.43, 2.48], [5.97, 8.03, 5.73], [0.1, 13.36, 8.97], [2.4, 0.28, 8.3], [11.2, 10.97, 13.5], [8.28, 2.17, 1.03], [12.57, 12.65, 6.99], [6.16, 0.91, 1.24], [7.59, 13.51, 11.3], [8.4, 7.43, 12.98], [12.46, 10.19, 7.0], [4.03, 1.17, 5.36], [11.04, 11.51, 2.22], [10.78, 4.16, 1.95], [10.32, 8.93, 12.25], [3.95, 12.63, 13.36], [13.03, 4.27, 13.18], [1.25, 4.69, 9.79], [0.49, 10.93, 4.13], [2.94, 6.38, 12.43], [10.29, 0.97, 12.44], [4.32, 2.37, 0.28], [5.43, 2.94, 9.35], [10.58, 0.27, 6.5], [5.59, 4.34, 13.33], [3.04, 0.93, 12.47]], "In": [[3.17, 8.25, 1.83], [3.28, 5.41, 5.28], [11.82, 3.44, 8.29], [8.73, 11.1, 6.42], [9.78, 7.66, 4.18], [6.9, 11.07, 2.66]], "Se": [[7.46, 6.49, 4.61], [5.34, 12.82, 10.22], [11.05, 6.71, 2.12], [0.72, 6.48, 1.38], [7.12, 8.65, 11.18], [6.42, 12.82, 13.59], [4.8, 5.08, 11.22], [3.96, 5.57, 7.83], [3.86, 7.88, 4.62], [8.23, 4.18, 2.28], [5.99, 13.45, 3.26], [2.3, 11.19, 10.14], [12.74, 5.43, 9.48], [5.68, 9.48, 1.02], [12.46, 7.89, 12.13], [2.31, 1.01, 3.27], [9.4, 5.29, 12.22], [0.79, 4.81, 4.81], [8.39, 3.05, 5.38], [4.8, 3.61, 4.16], [6.82, 2.06, 11.28], [5.11, 5.99, 1.13], [4.51, 9.11, 8.93], [9.17, 9.8, 2.28], [13.26, 1.74, 9.79], [8.94, 8.12, 8.1], [1.71, 9.53, 13.49], [12.05, 2.21, 5.89], [2.75, 11.13, 3.35], [13.07, 9.82, 2.37], [10.79, 9.84, 5.3], [2.26, 2.17, 6.84], [6.45, 1.22, 7.55], [11.1, 12.55, 11.75], [10.79, 5.76, 6.06], [3.64, 12.55, 6.93], [13.53, 13.08, 4.79], [1.55, 4.11, 12.31], [10.26, 0.88, 1.16], [13.54, 2.86, 1.51], [0.72, 9.52, 6.03], [12.49, 9.12, 9.06], [0.31, 12.95, 0.95], [9.16, 13.22, 4.84], [9.37, 3.25, 9.12], [9.46, 11.69, 8.83], [1.64, 7.16, 10.39], [6.42, 10.35, 5.32]]}}, "density": {"method": "The volume that VASP's r²SCAN+rVV10 gave after the learned potential's quench.", "known_error": "It was about 4% under the measured density in 32 chalcogenide glasses and films.", "g_per_cm3": 4.93}, "thermal_conductivity": {"method": "Calculated by the harmonic theory of Allen and Feldman, in r²SCAN+rVV10 without spin, by our plane-wave PAW DFT code. That relaxed the cell's atoms again at its volume, to 0.003 eV/Å, and found its force constants by perturbation theory, at 300 eV and Γ. They were interpolated to 4×4×4 wavevectors, with the long-ranged forces of the Born charges. A mode's diffusivity sums its couplings to the others by the heat flux, and we gave that sum's delta function a Gaussian's standard deviation of 0.42 meV, which is four spacings of the lower half of the modes. The modes have Bose–Einstein statistics, and the structure is frozen at every temperature. Anharmonicity, the long free paths of sound waves, any electrons' heat and a film's interfaces are left out.", "known_error": "It usually reads low, and it failed its check on changes. For about 35 chalcogenide glasses and films at room temperature, it gave a median of about 0.75 of the measured value, and 0.6 to 1.15 for eight in ten. Most bulk selenides read about 0.7, as did Ge₂Sb₂Te₅, the best-measured film, while one laboratory's films and two Te-rich glasses mostly read high. It followed the changes among bulk Ge–Ga–Se glasses, but among like tellurides it did worse than assuming none. Other temperatures are unchecked, and many such glasses soften or crystallise below 600 K.", "at_300_k_w_per_m_k": 0.208, "along_x_y_and_z_at_300_k_w_per_m_k": [0.213, 0.209, 0.201], "by_temperature_w_per_m_k": {"100 K": 0.182, "150 K": 0.197, "200 K": 0.203, "250 K": 0.206, "300 K": 0.208, "400 K": 0.21, "500 K": 0.211, "600 K": 0.211}}, "dielectric_response": {"method": "Perturbation theory in r²SCAN+rVV10 by our DFT code, on one shifted k-point, with the ions' part from the harmonic modes at Γ. One soft mode can dominate that part in a cell.", "known_error": "These weren't checked against measurements, and defect levels in a quenched cell's gap can inflate them. In 99 chalcogenide cells the electronic constant was a median 6% above that of a method in VASP, and the static one 9%. In this cell, the program warned that the k-points may be too few for this response.", "electronic_dielectric_constant": 13.0, "static_dielectric_constant": 22.6, "mean_born_charges_e": {"Ge": 1.75, "In": 3.03, "Se": -2.06}}, "run_times": ["r²SCAN+rVV10 relaxation, perturbation theory with a field and Allen–Feldman sums in our DFT code (100 atoms): 1,056 s on 16 vCPUs (AMD EPYC)."]}